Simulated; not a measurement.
{"formula": "Pt6GaSn", "space_group": "I-42m", "property": "orbital make-up of the electronic states", "method": {"name": "r²SCAN, with Löwdin's projections of the states", "program": "our DFT code", "known_error": "In our tests on 61 crystals, our DFT code and VASP agreed within 0.05 eV on a centre and 1 point on a share nine times in ten, but another choice of orbitals often changes a share by 10 to 60% of itself, and typically moves a centre by 0.1 eV, or by 0.3 for an early metal's d and 0.7 for a metal's p."}, "notes": ["Our DFT code projects the states on free atoms' orbitals, made orthogonal by Löwdin's method, and our own script averages over energy, so counts and shares are approximate.", "A shell's centre is the mean energy of the middle 80% of its filled states, over all its element's atoms, and its marks are the means around their 10% and 90% points. Its count includes its share of the bonds, so a formally empty shell has one too.", "Energies are from the Fermi level, and states are counted down to −12 eV, or −17 for Ga 4s, Ga 4p, Sn 5s and Sn 5p. A shell may have gaps between its marks, so its centre is a mean and needn't be a level. Weight in a distant band can pull a mark far out, and the centre too.", "Densities of states are of both spins, and are converged to about 5%, except beside narrow peaks and in dips. Those at the Fermi level are averaged over about 0.1 eV, so beside a steep edge they take in its tail.", "The rest of the states lies in shells that aren't named, such as most elements' outer s, or in no orbital, as between the atoms. Most metals' empty p shells aren't projected on, so their neighbours' counts and shares take in part of that weight.", "These states are calculated without spin–orbit coupling, which would split Pt 5d and Sn 5p."], "caution": "The crystal's structure or ground state is in some doubt; see the notes after the results.", "structure": {"cell": {"a": 5.611, "c": 7.947}, "sites": [["Pt", "4c", 0, 0.5, 0], ["Pt", "8i", 0.2357, 0.2357, 0.2473], ["Ga", "2a", 0, 0, 0], ["Sn", "2b", 0, 0, 0.5]], "relaxed_in": "r²SCAN", "starting_structure": "a guess, made by putting other elements into another crystal's structure, and relaxing or resizing it with learned potentials"}, "values": {"filled_shells": {"Pt 5d": {"electrons_per_atom": 9.0, "centre_eV": -3.38, "lower_mark_eV": -5.9, "upper_mark_eV": -1.1}, "Ga 4s": {"electrons_per_atom": 1.3, "centre_eV": -6.65, "lower_mark_eV": -9.1, "upper_mark_eV": -0.7}, "Ga 4p": {"electrons_per_atom": 2.1, "centre_eV": -4.79, "lower_mark_eV": -7.8, "upper_mark_eV": -1.6}, "Sn 5s": {"electrons_per_atom": 1.4, "centre_eV": -8.17, "lower_mark_eV": -10.8, "upper_mark_eV": -1.0}, "Sn 5p": {"electrons_per_atom": 2.4, "centre_eV": -5.47, "lower_mark_eV": -7.9, "upper_mark_eV": -2.3}}, "states_at_the_fermi_level_per_eV_per_atom": 0.5, "mean_states_per_eV_per_atom_in_ranges_from_the_fermi_level": {"−1.5 to 0 eV": 0.83, "−0.3 to 0 eV": 0.61, "0 to 0.3 eV": 0.39, "0 to 1.5 eV": 0.32}, "shares_at_the_fermi_level_percent": {"Pt 5d": 95, "Ga 4s": 1, "Ga 4p": 1, "Sn 5p": 1, "Sn 5s": 1, "the rest": 2}, "states_at_the_fermi_level_per_eV_per_atom_of_its_element": {"Pt 5d": 0.64, "Ga 4s": 0.049, "Ga 4p": 0.037, "Sn 5s": 0.023, "Sn 5p": 0.029}}, "ground_state": {"method": "r²SCAN", "program": "our DFT code", "energy_above_hull_meV_per_atom": 14, "magnetic_order": "none"}, "notes_on_the_results": {"notes": ["Within 1.5 eV of the Fermi level the density of states, per eV and atom and averaged over about 0.1 eV, is highest (1.36) at the lower end of that range. Within 1.5 eV of the Fermi level it is lowest (0.11) at +0.60 eV.", "The remaining notes are on the crystal's structure and ground state.", "Another structure of this formula, one from Alexandria in space group P4/mmm, lies 11 meV per atom below the crystal."]}, "run_times": {"this_property": ["Our DFT code, r²SCAN single point with density of states (8 atoms, 9×9×9 k-mesh, 17×17×17 k-mesh for the density of states): 44 s on 16 vCPUs (AMD EPYC)."]}}